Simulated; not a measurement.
{"formula": "BaZrO3", "space_group": "I4/mcm", "property": "point defect", "of": {"defect": "Cl on O's site", "site": ["O", "4a", 0, 0, 0.25]}, "method": {"name": "r²SCAN supercell at one k-point, searched from several starting structures in PBEsol, relaxed in VASP, given its energies by single points in our DFT code, corrected for its size, and set against HSE06's band edges", "program": "VASP 6.6.1 for the supercells' structures, with our DFT code for their energies, our DFT code for the band edges and the permittivity, and pydefect 0.10.1 for the correction", "known_error": "Twenty donors' levels were 0.15 eV from measured ones on average, but the seven deeper than 0.1 eV were 0.4 off and the worst 1.4; formation energies were 0.5 eV off for Schottky and Frenkel pairs, nearly all in halides, and a like calculation of neutral oxygen vacancies was 0.8 eV off. All those tests but the oxygen vacancies' had VASP's energies for the supercells, and not our DFT code's. The cells weren't relaxed again in our DFT code, which would usually change the energies only slightly."}, "notes": ["Charges from +1 to −1 were calculated, in a supercell of 60 atoms whose images lie 10.3 Å apart. There, at one mean-value k-point, away from Γ, VASP relaxed seven defect structures with PBEsol, and then, with r²SCAN, the best at each charge that the defect held. A relaxation stops, often at its first step in the second functional, once it is predicted to gain under 4 meV more in the first or 8 meV in the second, and that gain is counted. One that runs out of steps may have up to 50 meV left. The size correction (after Kumagai and Oba) uses a static permittivity of 53. Of two sites it is on the one that is lowest at a charge of +1, by 0.06 eV in PBEsol. Its other charges were started only there, and on another site its levels may differ.", "The remaining notes are on the crystal's structure and ground state.", "The gap in r²SCAN is typically 20 to 30% too narrow, by our tests."], "caution": "Some of these results are doubtful; see the notes after them.", "values": {"host_band_gap_eV": 4.7, "stable_charges": [1, 0], "further_charges_may_be_stable": true, "transition_levels": [{"charges": "+1/0", "above_valence_band_eV": 4.7, "below_conduction_band_eV": 0.0, "kind": "shallow donor"}], "formation_energy_with_fermi_level_at_valence_band_top_eV": {"+1": -1.57, "0": 3.12}, "formation_energy_with_fermi_level_in_mid_gap_eV": 0.78, "growth_for_these_energies": {"favours_the_defect": "most", "chemical_potentials_from_elements_at_0_K_eV": {"Cl": -3.76, "O": -5.42}, "in_equilibrium_with": ["solid BaCl₂ from the Materials Project", "solid ZrO (structure by analogy)"]}}, "structure": {"cell": {"a": 5.946, "c": 8.412}, "sites": [["Ba", "4b", 0, 0.5, 0.25], ["Zr", "4c", 0, 0, 0], ["O", "4a", 0, 0, 0.25], ["O", "8h", 0.2429, 0.7429, 0]], "relaxed_in": "r²SCAN", "starting_structure": "a calculated one from the Materials Project"}, "ground_state": {"method": "r²SCAN", "program": "our DFT code", "energy_above_hull_meV_per_atom": 0, "magnetic_order": "none"}, "notes_on_the_results": {"notes": ["Aligned by the mean electrostatic potential, HSE06's valence-band top lies 0.72 eV below r²SCAN's, and its conduction-band bottom 0.28 eV above r²SCAN's, whose gap is 3.69 eV with the supercell's settings. Unless it is said below, a deep level stays put while those edges move, so its depth changes by that edge's shift.", "The formation energies and levels are from single points in our DFT code with r²SCAN, at the same k-point, on the structures that VASP relaxed: the perfect cell's and the defect's at a charge of +1. The elements' energies are our DFT code's too, as the chemical potentials are. The structures, the spins, the orbitals that decide which states count and the band masses are VASP's. So are r²SCAN's own gap and band edges above.", "The level (+1/0) is shallow: no deeper state of its electron was found by a search that began in PBEsol, and a hydrogen-like model with a calculated band mass of 0.65 free-electron masses binds it by under 0.01 eV.", "At a charge of +1, it has 2 Zr at 2.44 Å and 4 Ba at 3.07 to 3.11 Å, where O had 2 Zr at 2.10 Å and 4 Ba at 2.97 Å.", "At a charge of −1 the extra electrons spread widely from each of the search's usual starting structures that settled in PBEsol, whose conduction band lies too low. So two distorted starting structures were relaxed again at a k-point where that band lies 0.16 eV higher. None gave a settled structure with those electrons localised in the gap. A DX centre isn't ruled out.", "Cl₂ and O₂ are taken as no richer than at 1000 K and 1 bar, and all else is at 0 K. With the Fermi level less than 1.57 eV above the valence-band top its energy is below zero, so it would form until it had pushed the Fermi level back.", "Only the nearest neighbours are listed, so longer bonds may be left out. HSE06 often makes so wide a gap too narrow, by a few tenths of an eV or, in the widest, by over 2 eV, so levels may lie further from one edge or both than is given, and one just inside the true gap may be missed. The edges' error also passes into the formation energies of charged states, and of those with a shallow or localised carrier."]}, "run_times": {"this_property": ["Our DFT code, r²SCAN single point, 4 runs: from 7 s (10 atoms, 75 k-points) to 22 s (60 atoms, 1 k-point) on 4 vCPUs, summing to 60 s.", "Our DFT code, HSE06 single point (10 atoms, 75 k-points): 12 s on 16 vCPUs (AMD EPYC).", "Our DFT code, r²SCAN single point with band energies (10 atoms, 5×5×5 k-mesh, bands at 4 k-points): 5 s on 4 vCPUs (AMD EPYC).", "Our DFT code, r²SCAN DFPT Γ-point phonons, permittivity and Born charges with their ground state (10 atoms, 75 k-points, further k-points of its own for the field's response): 11 s on 16 vCPUs (AMD EPYC).", "pydefect, finite-size charge corrections, 7 runs: 2 to 3 s each on 4 vCPUs, summing to 19 s.", "Its runs, timed or not, include those on the perfect crystal, and any on an element, but not those behind its hull of competing phases."]}}